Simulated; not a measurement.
{"formula": "ScRhPdSb", "space_group": "F-43m", "property": "optical response and colour of a metal", "method": {"name": "r²SCAN", "program": "dft", "known_error": "In our tests on 21 metals, its reflectance near 633 nm missed the measured one by 4 percentage points in the median, but by 19 to 28 in copper, TiN and AuAl₂, and in an earlier test by 38 in VN."}, "notes": ["The spectrum is that of independent particles, without local fields or spin–orbit coupling. The free electrons' damping isn't calculated, but taken as 0.1 eV. The transitions between bands are smeared by 0.1 eV, and their lifetimes, which would smooth peaks and dips, are left out.", "A reflectance is a flat surface's at normal incidence, and the colour is that of its mirror reflection in daylight. They and ε are means over polarisations. The film is free-standing and has that mean ε, and the sunlight is AM1.5G. The sphere is far smaller than the wavelength, and a value for a range is a mean over photon energy. The dip is the lowest clear local minimum from 390 to 750 nm, and its place is only rough.", "The lowest plasmon is taken as the first energy at which ε₁ rises through zero with an ε₂ under 2, or under 5 if that zero is sharp. The strongest peak of energy loss can lie far higher. Over 8 eV ε₁ often grazes zero, so the plasmon can be many eV wide, and another zero could have counted. Its energy hasn't been tested against measurement."], "values": {"unscreened_plasma_energy_of_free_electrons_eV": 4.13, "lowest_plasmon_eV": 14.16, "interband_onset_eV": null, "reflectance_percent": {"450 nm": 43, "550 nm": 38, "633 nm": 42, "650 nm": 45}, "permittivity_at_633_nm": {"ε1": 2.0, "ε2": 12}, "dip_in_reflectance": {"wavelength_nm": 570, "reflectance_percent": 37}, "interband_ε2": {"0.5 eV": 34, "0.75 eV": 24, "1 eV": 15, "1.25 eV": 8.7, "1.5 eV": 19, "2 eV": 11, "3 eV": 11, "5 eV": 9.3}, "colour_CIELAB": {"L*": 69, "a*": 1, "b*": -4, "C*": 4}, "sunlight_absorbed_by_an_opaque_piece_percent": 51, "daylight_through_a_10_nm_film_percent": 35, "absorption_of_a_small_sphere_in_water_um2_per_um3": {"400 to 700 nm": 15, "700 to 1350 nm": 7.0}, "mean_interband_ε2_from_800_to_2500_nm": 18}, "structure": {"cell": {"a": 6.49}, "sites": [["Sc", "4a", 0, 0, 0], ["Rh", "4c", 0.25, 0.25, 0.25], ["Pd", "4d", 0.75, 0.75, 0.75], ["Sb", "4b", 0.5, 0.5, 0.5]], "relaxed_in": "r²SCAN", "starting_structure": "a calculated one from the Alexandria database"}, "ground_state": {"method": "r²SCAN", "program": "dft", "energy_above_hull_meV_per_atom": 114, "magnetic_order": "none"}, "notes_on_the_results": {"notes": ["The mean ε₁ first rises through zero at 1.17 eV, but with an ε₂ of 10 that is too damped to count as a plasmon. The lowest zero that is sharp, or has little loss, is the plasmon at 14.16 eV.", "Up to 8 eV, the mean ε₂ of the transitions between bands has 5 peaks, of which the lowest in energy and the most prominent are 22 at 1.6 eV, 16 at 2.6 eV, 18 at 4.5 eV and 10 at 7.0 eV. It is already over 1 at 0.3 eV, the lowest energy that is looked at, so no onset is given. A clear window, in which it stays under 1 just above the plasmon, is looked for only where the plasmon lies under 5 eV.", "Between 0.5 and 5 eV, a small sphere of it in water absorbs with its most prominent peak at 1.16 eV, where its cross-section for each volume is 11 μm² per μm³ and ε is −0.86 + 10i. By 5 eV that cross-section has risen further, to 57. The sphere's plasmon needs ε₁ near −3.5 and a small ε₂."]}, "run_times": {"this_property": ["r²SCAN single point with independent-particle optics (4 atoms, 1,024 k-points, 67 bands, k·p interpolation between the k-points): 19 s on 4 vCPUs (AMD EPYC)."]}}